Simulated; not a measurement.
{"formula": "SrNiCu2", "space_group": "R-3m", "property": "Bader charges", "method": {"name": "r²SCAN, with Bader's analysis of the density", "program": "our DFT code", "known_error": "In our tests on over 100 crystals, our DFT code's and VASP's mean charges of an element differed by 0.01 e in the median, and by about 0.3 e at most, in perchlorates, where our DFT code's match a calculation with all the electrons."}, "notes": ["A Bader charge is not an oxidation state: in a salt it's usually smaller, and in an alloy it also counts how the atoms share the space.", "Our own script averages the atoms' charges, and gives any maximum of the density on a bond between two like atoms of a non-metal or metalloid to those atoms.", "Electrons between the atoms, as in an electride, count as an atom's unless the density has a maximum there."], "caution": "The crystal's structure or ground state is in some doubt; see the notes after the results.", "values": {"mean_charges_e": {"Sr": 1.35, "Ni": -0.48, "Cu": -0.44}, "mean_basin_volumes_Å3": {"Sr": 20.8, "Ni": 19.3, "Cu": 18.1}}, "structure": {"cell": {"a": 4.117, "c": 15.572}, "sites": [["Sr", "3a", 0, 0, 0], ["Ni", "3b", 0, 0, 0.5], ["Cu", "6c", 0, 0, 0.1886]], "relaxed_in": "r²SCAN", "starting_structure": "a calculated one from the Alexandria database"}, "ground_state": {"method": "r²SCAN", "program": "our DFT code", "energy_above_hull_meV_per_atom": 19, "magnetic_order": "none"}, "notes_on_the_results": {"notes": ["The remaining notes are on the crystal's structure and ground state.", "Another structure of this formula, one from Alexandria in space group R3m, lies 6 meV per atom below the crystal."]}, "run_times": {"this_property": ["Our DFT code, r²SCAN single point with Bader charges (4 atoms, 3,125 k-points): 23 s on 4 vCPUs (AMD EPYC)."]}}